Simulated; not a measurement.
{"formula": "Ba3SrTa2O9", "space_group": "P6_3/mmc", "property": "Seebeck coefficient against doping and temperature", "of": {"carriers": "electrons"}, "method": {"name": "Boltzmann equation at a constant relaxation time, on r²SCAN's bands with spin–orbit coupling", "program": "The DFT code and BoltzTraP2 26.3.1", "known_error": "In our only tests with gaps over 1 eV in r²SCAN, on three oxides and TiCoSb, whose gaps reach 2.2 eV, it fell short of all 14 measured coefficients, typically by a third. Our checks add no k-points between the lines that a note describes, so a value can occasionally be off by several times what they show, above all where many bands cross near an edge, as in a supercell."}, "notes": ["Each mass is that of one parabolic band with as many electrons and the same conductivity or Seebeck coefficient.", "The values without an axis are for grains of all orientations side by side.", "While one sign of carrier conducts, the coefficient depends on how the relaxation time changes with energy, and not on its length. The second set of values has scattering in proportion to the density of states, which in doped crystals missed measurements by more, nearly always falling short, and sometimes had the wrong sign.", "The highest power factor is sought among the dopings of 10¹⁷ to 10²¹ per cm³ that give the coefficient the carriers' own sign, and leave the Fermi level within 0.5 eV of the gap.", "Doping only moves the Fermi level in the static crystal's bands, which is crude at 10²¹ per cm³. Phonon drag and polarons are left out, and whether the crystal can be so doped or so heated isn't calculated.", "The remaining notes are on the crystal's structure and ground state.", "A real form can lie above another if it is made at high pressure or temperature. DFT can also misrank two forms, as r²SCAN puts rutile above anatase, and hcp Co above bcc.", "In a wide-gap oxide of Ti, V, Nb, Ta, Mo or W, the gap in r²SCAN is typically 0 to 15% below the measured edge of absorption, by our tests."], "structure": {"cell": {"a": 6.025, "c": 15.852}, "sites": [["Ba", "2b", 0, 0, 0.25], ["Ba", "4f", "1/3", "2/3", 0.1237], ["Sr", "2a", 0, 0, 0], ["Ta", "4f", "1/3", "2/3", 0.6564], ["O", "6h", 0.5178, 0.0356, 0.25], ["O", "12k", 0.1731, 0.3462, 0.6021]], "relaxed_in": "r²SCAN", "starting_structure": "a calculated one from the Materials Project"}, "values": {"net_doping_per_cm3": [1e+18, 1e+19, 1e+20, 1e+21], "seebeck_coefficient_microvolt_per_K": {"300 K": [-590, -395, -227, -102], "600 K": [-723, -525, -331, -149], "900 K": [-768, -570, -372, -179]}, "seebeck_coefficient_with_scattering_by_density_of_states_microvolt_per_K": {"300 K": [-479, -283, -107, -44], "600 K": [-614, -416, -227, -94], "900 K": [-694, -496, -302, -137]}, "seebeck_coefficient_by_axis_microvolt_per_K": {"a": {"300 K": [-593, -399, -231, -103], "600 K": [-727, -529, -335, -153], "900 K": [-773, -575, -377, -184]}, "c": {"300 K": [null, null, null, null], "600 K": [null, null, null, null], "900 K": [null, null, null, null]}}, "conductivity_over_relaxation_time_1e18_per_ohm_m_s": {"300 K": [0.017, 0.17, 1.6, 14], "600 K": [0.014, 0.14, 1.3, 12], "900 K": [0.011, 0.11, 1.1, 10]}, "conductivity_over_relaxation_time_by_axis_1e18_per_ohm_m_s": {"a": {"300 K": [0.017, 0.17, 1.7, 15], "600 K": [0.014, 0.14, 1.4, 12], "900 K": [0.012, 0.12, 1.2, 11]}, "c": {"300 K": [null, null, null, null], "600 K": [null, null, null, null], "900 K": [null, null, null, null]}}, "fermi_level_above_the_conduction_band_bottom_eV": {"300 K": [-0.1, -0.04, 0.03, 0.13], "600 K": [-0.29, -0.17, -0.04, 0.1], "900 K": [-0.5, -0.32, -0.14, 0.06]}, "conductivity_mass_in_electron_masses": {"300 K": [1.6, 1.6, 1.7, 2.0], "600 K": [2.1, 2.1, 2.1, 2.4], "900 K": [2.5, 2.5, 2.5, 2.8]}, "seebeck_mass_in_electron_masses": {"300 K": [2.1, 2.2, 2.6, 3.7], "600 K": [3.0, 3.0, 3.0, 3.0], "900 K": [2.8, 2.8, 2.8, 2.6]}, "highest_power_factor_over_relaxation_time_1e10_W_per_m_K2_s": {"300 K": 16, "600 K": 27, "900 K": 32}, "doping_at_that_power_factor_per_cm3": {"300 K": 7e+20, "600 K": 7e+20, "900 K": 9e+20}, "seebeck_coefficient_at_that_power_factor_microvolt_per_K": {"300 K": -128, "600 K": -173, "900 K": -185}, "gap_of_these_bands_eV": 4.4}, "ground_state": {"method": "r²SCAN", "program": "dft", "energy_above_hull_meV_per_atom": 15, "magnetic_order": "none"}, "notes_on_the_results": {"notes": ["The bands have a gap of 4.40 eV, against a gap of 4.47 eV without spin–orbit coupling.", "The sums count the calculated bands' states within 1.2 eV of the band edges, with BoltzTraP2's limit on the Fermi function's argument (fd._FD_XMAX) set to 60. For the second set, our script finds the mean squared velocity at each energy in bins of 0.005 meV, on up to eight randomly shifted k-meshes.", "BoltzTraP2 interpolated the bands from 70 k-points that symmetry leaves distinct, and misses further points near the edges by about 1 meV. The crystal's lattice planes lie up to 15.9 Å apart, so each k-point near a band edge was put on a line of 12 across the zone, at right angles to those planes. As a check, the sums were repeated with lines of half as many, and with a Fourier series that is smoother from one line to the next, each time with other random shifts. That changes the given tables of Seebeck coefficients and conductivities by 5% or less, with a coefficient's size taken as at least 86 μV/K and at most 500. Any that it changes by over 5%, or doesn't give, is null, as is an axis's coefficient wherever its conductivity is. So is any mass or power factor that rests on one, or itself changes by over 10%, or whose best doping isn't settled.", "The remaining notes are on the crystal's structure and ground state.", "The crystal lies 15 meV per atom above another structure of this formula, a measured one (COD 2020162) in space group P6_3/m."]}, "run_times": {"this_property": ["r²SCAN+SOC single point with band energies, 2 runs (30 atoms, 32 k-points): 46 s (bands at 32 k-points) and 50 s (bands at 14 k-points) on 16 vCPUs (Intel Xeon).", "r²SCAN+SOC single point with band energies (30 atoms, 32 k-points, bands at 54 k-points): 3.8 min on 16 vCPUs (Intel Xeon).", "BoltzTraP2, band interpolation and Boltzmann transport, 3 runs (30 atoms, 36 bands): from 36 s (40 irreducible k-points) to 43 s (70 irreducible k-points) on 4 vCPUs (AMD EPYC), summing to 2.0 min.", "Together these used 95 vCPU-minutes."]}}